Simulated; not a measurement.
{"formula": "SrSnSe2", "space_group": "P2_1/m", "property": "Mössbauer parameters", "of": {"nucleus": "119Sn"}, "method": {"name": "r²SCAN+rVV10", "program": "dft", "known_error": "In our tests its isomer shifts missed 27 measured ones by 0.12 mm/s on average, and its splittings were typically a quarter off, and too large for tin(II)."}, "notes": ["The parameters are for atoms at rest. Velocities are for the γ ray of 23.87 keV. The splitting has the sign of eQVzz, for the excited level's tabulated quadrupole moment Q of −132 mb (Stone, IAEA, INDC(NDS)-0833, 2021).", "The isomer shift is against CaSnO₃ or SnO₂, from the density at the nucleus by a straight line that is fitted to the measured shifts of 27 sites. How well it ranks similar crystals hasn't been tested.", "Spin–orbit coupling is left out, which can move the gradients at and beside Sn. In our tests it moved some heavy elements' by next to nothing, and Bi's in Bi₂Se₃ by over half."], "caution": "The crystal's structure or ground state is in some doubt; see the notes after the results.", "values": {"sites": {"Sn": {"isomer_shift_mm_per_s": 3.72, "quadrupole_splitting_mm_per_s": -0.56, "Vzz_1e21_V_per_m2": 6.62, "asymmetry": 0.38, "Vzz_axis": "along c (towards a neighbouring Se)"}}}, "structure": {"cell": {"a": 4.396, "b": 4.315, "c": 12.319, "beta": 90.78}, "sites": [["Sr", "2e", 0.2524, 0.25, 0.1286], ["Sn", "2e", 0.2283, 0.25, 0.6245], ["Se", "2e", 0.1962, 0.25, 0.3778], ["Se", "2e", 0.246, 0.25, 0.8729]], "relaxed_in": "r²SCAN+rVV10", "starting_structure": "a calculated one from the Open Quantum Materials Database"}, "ground_state": {"method": "r²SCAN+rVV10", "program": "dft", "energy_above_hull_meV_per_atom": 41, "magnetic_order": "none"}, "notes_on_the_results": {"notes": ["By Löwdin's projections, Sn's valence shell holds 1.88 s and 1.70 p electrons, of which the p orbital along the axis of Vzz holds 0.53 electrons, and the two across it 0.58 each on average. These counts move charge from anions to cations, so they compare only between sites with like neighbours, and to about 0.03 electron. In our tests an imbalance of under 0.2 electron followed the gradient poorly. In a few test crystals an s electron was worth about +3.6 mm/s of shift, and a p electron −0.4.", "The remaining notes are on the crystal's structure and ground state.", "Another structure of this formula, one from Alexandria in space group Cm, lies 23 meV per atom below the crystal.", "At its size, the gap in r²SCAN+rVV10 is typically 20 to 40% too narrow, by our tests, and can be under half the real one."]}, "run_times": {"this_property": ["r²SCAN+rVV10 single point with electric field gradients (8 atoms, 168 k-points): 27 s on 4 vCPUs (Intel Xeon).", "r²SCAN+rVV10 single point (8 atoms, 168 k-points): 57 s on 4 vCPUs (Intel Xeon).", "Together these used 5.6 vCPU-minutes."]}}